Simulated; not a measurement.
{"formula": "MnAs4S7", "space_group": "C2/m", "property": "band gap and magnetic moments under pressure", "method": {"name": "r²SCAN+rVV10, from cells of slightly less and more volume with the shape and atoms relaxed, at 0 K", "program": "dft", "known_error": "In our tests of r²SCAN on nine mostly stiff crystals without moments, the gap's dE/d ln V was on average 1.0 eV from the measured one and its dE/dP 7 meV per GPa, though a soft crystal's error per GPa can be many times that, and those tests say nothing of a magnet's slopes."}, "notes": ["Its molecules, chains or layers are only weakly bound to one another, so the modulus, and any slope per GPa, is rough.", "The remaining notes are on the crystal's structure and ground state.", "Without a U, the gap in r²SCAN+rVV10 of a compound with moments on an open d shell can be several times too narrow.", "r²SCAN+rVV10 can choose the wrong magnetic order, or give one to a crystal that really has none."], "structure": {"cell": {"a": 12.317, "b": 3.622, "c": 11.679, "beta": 106.3}, "sites": [["Mn", "2a", 0, 0, 0], ["As", "4i", 0.1268, 0, 0.4483], ["As", "4i", 0.337, 0, 0.1481], ["S", "2d", 0, 0.5, 0.5], ["S", "4i", 0.0285, 0, 0.7968], ["S", "4i", 0.2638, 0, 0.6305], ["S", "4i", 0.348, 0, 0.9562]], "relaxed_in": "r²SCAN+rVV10", "starting_structure": "a guess, made by putting other elements into another crystal's structure, and relaxing or resizing it with learned potentials"}, "values": {"gap_slope_with_pressure_meV_per_GPa": -52.4, "gap_slope_with_log_volume_eV": 1.57, "least_direct_gap_slope_with_log_volume_eV": 1.48, "log_moment_slope_with_log_volume": 0.06, "hydrostatic_bulk_modulus_GPa": 30.0}, "ground_state": {"method": "r²SCAN+rVV10", "program": "dft", "energy_above_hull_meV_per_atom": 66, "band_gap_eV": 0.66, "magnetic_order": "antiferromagnetic"}, "notes_on_the_results": {"notes": ["With 2% less and more volume (steps of 0.02 in ln V), and the shape and atoms relaxed, in the same magnetic order, the pressure changes by +0.65 and −0.55 GPa, which is a bulk modulus of 30.0 GPa. Each 1% of volume changes a by 0.22%, b by 0.10% and c by 0.68%, and the angles too.", "The r²SCAN+rVV10 gap changes by −33 meV when squeezed and by +30 meV when stretched, so dE/d ln V is 1.57 eV and dE/dP is −52.4 meV per GPa.", "The least direct gap changes by −32 meV when squeezed and by +27 meV when stretched, so its dE/d ln V is 1.48 eV and its dE/dP is −49.4 meV per GPa.", "The integral of the spin density's size, which is 0.40 μB per atom, changes by −0.12% when squeezed and by +0.11% when stretched, so d ln m/d ln V is 0.06."]}, "run_times": {"this_property": ["r²SCAN+rVV10 relaxation in a fixed cell, 9 runs (24 atoms, 96 k-points, spin-polarised): from 35 s (3 steps) to 70 s (6 steps) on 16 vCPUs (AMD EPYC), summing to 7.6 min.", "r²SCAN+rVV10 single point with band energies, 3 runs (24 atoms, 96 k-points, bands at 29 k-points, spin-polarised): 29 to 72 s each on 16 vCPUs (AMD EPYC), summing to 2.2 min.", "Together these used 2.6 vCPU-hours."]}}